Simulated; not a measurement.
{"formula": "La2NiTiS5", "space_group": "Cmc2_1", "property": "plasma frequency and Fermi velocity", "method": {"name": "r²SCAN", "program": "The DFT code and BoltzTraP2 26.3.1", "known_error": "In our tests on 28 metals, its plasma frequencies missed the measured ones by 13% in the median and were mostly too high, most of all in the magnets Fe and FeSn, at 1.7 and 2.6 times the measured."}, "notes": ["BoltzTraP2 interpolated the bands from 283 irreducible k-points. The sums over the Fermi surface are at 300 K, without spin–orbit coupling. The plasma frequency is Drude's, unscreened. All electrons are taken to have one mean free path λ, which isn't calculated. Correlations that make electrons heavier are left out.", "These are the figures of the magnetic order that is given, and can change much with that order."], "caution": "Some of these results are doubtful; see the notes after them.", "values": {"plasma_frequency_eV": 0.25, "rms_fermi_velocity_1e5_m_per_s": 1.36, "resistivity_times_mean_free_path_1e-16_ohm_m2": null, "lowest_plasma_frequency_eV": 0.2, "highest_plasma_frequency_eV": 0.3, "resistivity_times_mean_free_path_along_best_axis_1e-16_ohm_m2": 810, "resistivity_times_mean_free_path_along_worst_axis_1e-16_ohm_m2": null, "spin_polarisation_of_current_percent": 49}, "structure": {"cell": {"a": 3.813, "b": 16.635, "c": 11.475}, "sites": [["La", "4a", 0, 0.1162, 0], ["La", "4a", 0, 0.1258, 0.3777], ["Ni", "4a", 0, 0.4246, 0.2507], ["Ti", "4a", 0, 0.1847, 0.6827], ["S", "4a", 0, 0.0474, 0.6518], ["S", "4a", 0, 0.294, 0.0339], ["S", "4a", 0, 0.3048, 0.3272], ["S", "4a", 0, 0.3446, 0.6859], ["S", "4a", 0, 0.4994, 0.413]], "relaxed_in": "r²SCAN", "starting_structure": "a calculated one from the Alexandria database"}, "ground_state": {"method": "r²SCAN", "program": "dft", "energy_above_hull_meV_per_atom": 18, "magnetic_order": "ferrimagnetic", "kind_of_order_is_decided_in_this_method": false}, "notes_on_the_results": {"notes": ["The plasma frequency is 0.30 eV along a, 0.23 along c and 0.20 along b, with a root mean square of 0.25.", "The resistivity times λ is 810 × 10⁻¹⁶ Ω m² along a, 1300 along c and 2100 along b, with a harmonic mean of 1200. A product of over 999 isn't given as a value, since it is only rough, and the k-mesh's noise can make it far too low.", "The mean plasma frequency is 0.21 eV for the spin of the positive moments and 0.13 eV for the spin of the negative moments, which add in squares. In these sums the two spins have 0.01 and 0.01 states per eV and atom, with root-mean-square velocities of 1.72 and 0.94 × 10⁵ m/s. With one relaxation time, the current's spin polarisation is 49%, in favour of the spin of the positive moments.", "A plasma frequency under 0.2 eV may be mostly the k-mesh's noise.", "In this method it has few carriers, whose number rests on a slight overlap of the bands, so these figures are only rough.", "The remaining notes are on the crystal's structure and ground state.", "The magnetic order is undecided, since the lowest states are too close to rank with confidence. DFT often gives a metal weak moments that the real one lacks, so this one's may not be real.", "The ground state's bands, in r²SCAN, touch or overlap only slightly, and that functional can close a real gap."]}, "run_times": {"this_property": ["r²SCAN single point with band energies, 5 runs (18 atoms, 270 k-points, spin-polarised): from 86 s (bands at 50 k-points) to 2.5 min (bands at 283 k-points) on 16 vCPUs (AMD EPYC), summing to 10 min.", "BoltzTraP2, band interpolation and Boltzmann transport, 3 runs (18 atoms, 11 bands): from 4 s (50 irreducible k-points) to 7 s (283 irreducible k-points) on 4 vCPUs (Intel Xeon), summing to 16 s.", "Together these used 2.7 vCPU-hours."]}}